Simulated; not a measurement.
{"formula": "La2Zr2O7", "space_group": "Fd-3m", "property": "the elastic constants, and the bulk, shear and Young's moduli", "method": {"name": "small strains, starting from the crystal as relaxed in revPBE+D3", "program": "our DFT code", "run_in": "revPBE+D3", "as_run": ["Our DFT code strained the relaxed crystal, in revPBE+D3."], "in_general": "The cell is strained slightly along each independent direction, its atoms are relaxed, and the elastic constants are read from the stresses, in the ground state's own method and magnetic order. The moduli are Hill's means for a dense polycrystal at 0 K. They say how a perfect crystal gives at first, and nothing of when it yields or breaks. Our DFT code, VASP or ABINIT gives the forces and stresses, and our own scripts fit the constants to them. Outside our DFT code they also relax the atoms, and they correct VASP's stress for its cutoff."}, "notes": ["Our DFT code strained the relaxed crystal, in revPBE+D3."], "structure": {"origin_choice": 2, "cell": {"a": 10.797}, "sites": [["La", "16c", 0, 0, 0], ["Zr", "16d", 0.5, 0.5, 0.5], ["O", "8a", 0.125, 0.125, 0.125], ["O", "48f", 0.4178, 0.125, 0.125]], "relaxed_in": "revPBE+D3", "starting_structure": "a measured one from the Crystallography Open Database"}, "values": {"bulk_modulus_in_GPa": 160, "shear_modulus_in_GPa": 84, "Young's_modulus_in_GPa": 215}, "notes_on_the_results": {"notes": ["Elastic constants in GPa (atoms relaxed under strains of about 1%): C₁₁ = 266, C₁₂ = 106, C₄₄ = 87.4.", "A polycrystal, by Hill's mean: bulk modulus 160 GPa, shear modulus 84.4 GPa, Young's modulus 215 GPa, Poisson's ratio 0.28."]}, "run_times": {"this_calculation": ["Our DFT code, revPBE+D3 relaxation in a fixed cell for the elastic constants, 2 runs (22 atoms, 4×4×4 k-mesh, 3 steps): 8 to 10 s each on 16 vCPUs (AMD EPYC)."]}}